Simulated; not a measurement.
{"formula": "C8H12CuN4O6V2", "space_group": "P2_1/c", "property": "band gap", "method": {"name": "HSE06, without phonons or spin–orbit coupling", "program": "dft", "known_error": "In our tests on nine magnetic oxides of copper, HSE06's gap was always wider than the measured one, by 1.4 eV on average."}, "notes": ["Excitations within a partly filled d shell can absorb light far below this gap.", "The remaining notes are on the crystal's structure and ground state.", "r²SCAN binds monovalent Cu in oxides too weakly against divalent Cu and the metal, by about 0.1 eV for each Cu atom in our test against measurement. So it makes Cu₂O unstable against CuO and Cu, though the real one is stable.", "r²SCAN+rVV10 can choose the wrong magnetic order, or give one to a crystal that really has none."], "caution": "The crystal's structure or ground state is in some doubt; see the notes after the results.", "structure": {"cell": {"a": 9.367, "b": 5.271, "c": 15.109, "beta": 120.1}, "sites": [["Cu", "2a", 0, 0, 0], ["V", "4e", 0.3782, 0.0462, 0.2251], ["C", "4e", 0.0401, 0.6437, 0.8544], ["C", "4e", 0.0471, 0.5554, 0.1384], ["C", "4e", 0.2063, 0.0979, 0.4838], ["C", "4e", 0.3393, 0.7271, 0.4524], ["O", "4e", 0.2236, 0.5223, 0.6073], ["O", "4e", 0.311, 0.1722, 0.2944], ["O", "4e", 0.4864, 0.7384, 0.7884], ["N", "4e", 0.0579, 0.2057, 0.4428], ["N", "4e", 0.1999, 0.6128, 0.9324], ["H", "4e", -0.0025, 0.2005, 0.1988], ["H", "4e", 0.1768, 0.595, 0.1848], ["H", "4e", 0.2981, 0.5307, 0.4366], ["H", "4e", 0.3173, 0.1644, 0.5499], ["H", "4e", 0.3869, 0.7176, 0.9026], ["H", "4e", 0.4349, 0.7466, 0.5324]], "relaxed_in": "r²SCAN+rVV10", "starting_structure": "a measured one from the Crystallography Open Database"}, "values": {"band_gap_eV": 3.1, "gap_type": "direct", "valence_top_at": "Γ", "conduction_bottom_at": "Γ", "least_direct_gap_eV": 3.1, "sizes_of_the_largest_moments_within_atomic_spheres_μB": {"Cu": 0.73}}, "ground_state": {"method": "r²SCAN+rVV10", "program": "dft", "energy_above_hull_meV_per_atom": 177, "band_gap_eV": 1.76, "magnetic_order": "ferromagnetic", "kind_of_order_is_decided_in_this_method": false}, "notes_on_the_results": {"notes": ["Both edges belong to the minority spin.", "The remaining notes are on the crystal's structure and ground state.", "The magnetic order is undecided, since the lowest states are too close to rank with confidence.", "The gap depends on the order: in r²SCAN+rVV10 and on the same k-points, another state, with opposed spins and no net moment, has a gap that is 0.06 eV wider."]}, "run_times": {"this_property": ["HSE06 single point with band energies (66 atoms, 12 k-points, bands at 6 k-points, spin-polarised): 63 s on 32 vCPUs (AMD EPYC)."]}}